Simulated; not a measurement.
{"formula": "SrCu2Zn10", "space_group": "Fmmm", "property": "electric field gradients and quadrupole couplings", "method": {"name": "r²SCAN", "program": "dft", "known_error": "In our tests on 74 crystals, 83 quadrupole couplings of various elements lay typically 10% from the measured ones, and within 25% four times in five, though small ones can be far off."}, "notes": ["The gradients are for atoms at rest. Vzz is the tensor's principal value of largest size. A coupling is the size of eQVzz/h, for the isotope's tabulated quadrupole moment Q (Stone, IAEA, INDC(NDS)-0833, 2021). A site's number counts its element's sites in the structure's order."], "caution": "Some of these results are doubtful; see the notes after them.", "structure": {"cell": {"a": 4.97, "b": 12.638, "c": 12.73}, "sites": [["Sr", "4a", 0, 0, 0], ["Cu", "8d", 0.25, 0, 0.25], ["Zn", "8e", 0.25, 0.25, 0], ["Zn", "16m", 0, 0.1119, 0.3818], ["Zn", "16m", 0, 0.1739, 0.1805]], "relaxed_in": "r²SCAN", "starting_structure": "a calculated one from the Alexandria database"}, "values": {"sites": {"Sr": {"Vzz_1e21_V_per_m2": 2.57, "asymmetry": 0.8, "isotope": "87Sr", "quadrupole_coupling_size_MHz": 19.0, "highest_NQR_line_MHz": 2.99}, "Cu": {"Vzz_1e21_V_per_m2": -1.75, "asymmetry": 0.13, "Vzz_axis": "along a (towards a neighbouring Cu)", "isotope": "63Cu", "quadrupole_coupling_size_MHz": 9.29, "highest_NQR_line_MHz": 4.66}, "Zn1": {"Vzz_1e21_V_per_m2": 1.13, "asymmetry": 0.8, "isotope": "67Zn", "quadrupole_coupling_size_MHz": 3.33, "highest_NQR_line_MHz": 0.91}, "Zn2": {"Vzz_1e21_V_per_m2": 2.53, "asymmetry": 0.93, "isotope": "67Zn", "quadrupole_coupling_size_MHz": 7.46, "highest_NQR_line_MHz": 2.0}, "Zn3": {"Vzz_1e21_V_per_m2": 2.04, "asymmetry": 0.61, "isotope": "67Zn", "quadrupole_coupling_size_MHz": 6.01, "highest_NQR_line_MHz": 1.7}}}, "ground_state": {"method": "r²SCAN", "program": "dft", "energy_above_hull_meV_per_atom": 71, "magnetic_order": "none"}, "notes_on_the_results": {"notes": ["Among the atoms of Cu, Vzz lies along 2 different directions.", "By Löwdin's projections, Cu's d orbitals hold 9.80 electrons, and dxy + dx²−y² − (dxz + dyz)/2 − dz² is +0.01, with z along the axis of Vzz. These counts move charge from anions to cations, so they compare only between sites with like neighbours, and to about 0.03 electron. A positive imbalance makes Vzz more positive, but uneven p orbitals, which aren't counted, often outweigh it.", "At Sr, Zn1, Zn2 and Zn3, a coarser mesh of k-points may change the gradient by up to a quarter, or by 0.04 × 10²¹ V/m² where it is small.", "Where the asymmetry is near 1, Vzz's sign and axis say little."]}, "run_times": {"this_property": ["r²SCAN single point with electric field gradients, 2 runs (13 atoms): 13 s (500 k-points) and 17 s (900 k-points) on 16 vCPUs (AMD EPYC).", "r²SCAN single point (13 atoms, 500 k-points): 16 s on 16 vCPUs (AMD EPYC).", "Together these used 12 vCPU-minutes."]}}